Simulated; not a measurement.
{"material": "amorphous Nb₀.₉Hf₀.₁O₂.₁N₀.₂₃ on Si", "family": "amorphous insulators on silicon, germanium and other cubic channels", "design": {"channel": "Si", "host": "Nb", "guest": "Hf", "share": 0.1, "nitrogen": 0.1}, "what": "one periodic stack of amorphous Nb₀.₉Hf₀.₁O₂.₁N₀.₂₃ and Si(001), with two interfaces", "formula": "Hf3Nb29N9O81Si88", "method": "A stack is periodic, with two abrupt interfaces on Si(001), and has no native oxide, interlayer, hydrogen or fixed charge. The insulator has just enough extra anions to take the electrons of the faces' cut bonds. The insulator was melted and quenched between the faces by the learned potential PET-MAD, with every mass set to 25 u, under restraints that keep the channel whole, its back bonds free of anions, the anions apart and the film unpolarised. Then r²SCAN relaxed it for up to about eight steps at one k-point, with the channel's inner planes held, and lined up the two sides by the potentials at their atoms. The insulator's edges are medians over 6 cells of the glass alone, which PET-MAD quenched and r²SCAN relaxed. They are from PBE0 with 1/ε∞ of exact exchange, in one snapshot of PET-MAD's zero-point and 300 K vibrations. The channel's edges are HSE06's at r²SCAN's lattice, with the valence edge raised as spin–orbit coupling raises r²SCAN's. The code is our DFT code, but for the channel's lattice and spin–orbit shift and the glass's ε∞, which are VASP's.", "check_against_measurements": {"summary": "This method failed its check, against internal photoemission from one group on 12 channels and photoemission from seven groups on silicon. Between channels, a change in the insulator's conduction edge over the channel's valence edge was 0.68 eV off (root mean square), where 0.5 was allowed and predicting no change gives 0.70. A change of insulator was 0.69 eV off for electrons, against 0.64, and 0.87 for holes, against 0.92. Without silica, both were about twice as far off as predicting no change. Against internal photoemission, the conduction edges of insulators other than silica lay 0.5 eV too low on silicon, on average, and 0.5 eV too high on germanium. Barriers for holes were 0.7 eV too high on average, and Al₂O₃'s and HfO₂'s on silicon 0.9 to 2.3 eV too high. Nine of the alloy channels weren't compared, SiGe among them. The channel's gap, which the barrier for electrons subtracts, is unchecked, as are the density, the permittivity and the bonds.", "properties": {}}, "caveats": ["The potential feels no long-range field, and it sets where the ions near the interface end up, and so the interface's dipole. Melting eight pairs again in r²SCAN moved their mean barriers by up to 0.7 eV, and the standard errors leave that out.", "A stack has a gap if r²SCAN gives it over 0.3 eV at its one k-point. The others are averaged in, and the mean is unsound if they are the majority.", "By our own rule, a cell is partly crystallised if its cations' strongest Bragg peak is over half a perfect crystal's. Glassy ones have 0.15 to 0.4 of it, and some lie between.", "The hybrid's gaps of these glasses can miss those of real films by about 2 eV either way. Silica's is 9.9 eV against a measured 8.9 (Afanas'ev and Stesmans, 2000)."], "this_stack": {"electron_barrier_ev": null, "hole_barrier_ev": null, "r2scan_gap_at_one_k_point_ev": 0.004}, "mean_of_all_stacks": {"electron_barrier_ev": null, "hole_barrier_ev": null, "percent_with_a_gap": 10.0}, "partly_crystallised": false, "strongest_bragg_peak_of_the_cations": 0.321, "mean_atom_of_the_channel_faces": {"bonds_to_insulator_anions": 2.062, "bonds_to_insulator_cations": 0.0, "bonds_along_the_face": 0.0, "share_with_under_four_bonds": 0.0}, "largest_force_left_ev_angstrom": 0.099, "quench_ps": 14.1, "structure_from_learned_potential": {"lattice_angstrom": [[10.88, 0.0, 0.0], [0.0, 10.88, 0.0], [0.0, 0.0, 33.395]], "sites_fractional": [["Si", 0.9795, 0.9699, 0.4067], ["Si", 0.2614, 0.2737, 0.4076], ["Si", 0.9674, 0.4829, 0.4087], ["Si", 0.2988, 0.7647, 0.4282], ["Si", 0.4667, 0.9919, 0.4094], ["Si", 0.7691, 0.2684, 0.408], ["Si", 0.4769, 0.4657, 0.403], ["Si", 0.7601, 0.7793, 0.41], ["Si", 0.118, 0.3815, 0.3682], ["Si", 0.3641, 0.1276, 0.3665], ["Si", 0.13, 0.8606, 0.3699], ["Si", 0.3673, 0.6299, 0.3717], ["Si", 0.6252, 0.366, 0.3645], ["Si", 0.8745, 0.1215, 0.3678], ["Si", 0.6158, 0.882, 0.3691], ["Si", 0.8642, 0.63, 0.3687], ["Si", 0.9997, 0.2485, 0.3269], ["Si", 0.242, 0.9949, 0.3272], ["Si", 0.9993, 0.7484, 0.3273], ["Si", 0.2472, 0.5044, 0.3276], ["Si", 0.4963, 0.2441, 0.3252], ["Si", 0.7457, 0.0006, 0.3267], ["Si", 0.4977, 0.7487, 0.3281], ["Si", 0.7474, 0.5007, 0.3261], ["Si", 0.125, 0.125, 0.2851], ["Si", 0.375, 0.375, 0.2851], ["Si", 0.125, 0.625, 0.2851], ["Si", 0.375, 0.875, 0.2851], ["Si", 0.625, 0.125, 0.2851], ["Si", 0.875, 0.375, 0.2851], ["Si", 0.625, 0.625, 0.2851], ["Si", 0.875, 0.875, 0.2851], ["Si", 0.0, 0.0, 0.2443], ["Si", 0.25, 0.25, 0.2443], ["Si", 0.0, 0.5, 0.2443], ["Si", 0.25, 0.75, 0.2443], ["Si", 0.5, 0.0, 0.2443], ["Si", 0.75, 0.25, 0.2443], ["Si", 0.5, 0.5, 0.2443], ["Si", 0.75, 0.75, 0.2443], ["Si", 0.125, 0.375, 0.2036], ["Si", 0.375, 0.125, 0.2036], ["Si", 0.125, 0.875, 0.2036], ["Si", 0.375, 0.625, 0.2036], ["Si", 0.625, 0.375, 0.2036], ["Si", 0.875, 0.125, 0.2036], ["Si", 0.625, 0.875, 0.2036], ["Si", 0.875, 0.625, 0.2036], ["Si", 0.0, 0.25, 0.1629], ["Si", 0.25, 0.0, 0.1629], ["Si", 0.0, 0.75, 0.1629], ["Si", 0.25, 0.5, 0.1629], ["Si", 0.5, 0.25, 0.1629], ["Si", 0.75, 0.0, 0.1629], ["Si", 0.5, 0.75, 0.1629], ["Si", 0.75, 0.5, 0.1629], ["Si", 0.125, 0.125, 0.1222], ["Si", 0.375, 0.375, 0.1222], ["Si", 0.125, 0.625, 0.1222], ["Si", 0.375, 0.875, 0.1222], ["Si", 0.625, 0.125, 0.1222], ["Si", 0.875, 0.375, 0.1222], ["Si", 0.625, 0.625, 0.1222], ["Si", 0.875, 0.875, 0.1222], ["Si", 0.0028, 0.9956, 0.081], ["Si", 0.2533, 0.2488, 0.0815], ["Si", 0.9966, 0.5041, 0.0831], ["Si", 0.2483, 0.7517, 0.0809], ["Si", 0.5046, 0.9972, 0.0817], ["Si", 0.7458, 0.2523, 0.0823], ["Si", 0.4999, 0.4988, 0.0794], ["Si", 0.7515, 0.748, 0.0801], ["Si", 0.1242, 0.38, 0.0454], ["Si", 0.3867, 0.1283, 0.0419], ["Si", 0.1231, 0.8716, 0.0373], ["Si", 0.373, 0.6277, 0.0399], ["Si", 0.6197, 0.3662, 0.0384], ["Si", 0.8735, 0.1245, 0.0449], ["Si", 0.6298, 0.874, 0.0394], ["Si", 0.877, 0.6234, 0.0389], ["Si", 0.9835, 0.2678, 0.0077], ["Si", 0.2806, 0.984, 0.0044], ["Si", 0.0191, 0.7224, 0.9947], ["Si", 0.225, 0.5174, 0.0028], ["Si", 0.5274, 0.2149, 0.9936], ["Si", 0.7368, 0.0244, 0.0018], ["Si", 0.4797, 0.7731, 0.9994], ["Si", 0.7754, 0.4664, 0.0025], ["O", 0.2112, 0.2434, 0.9041], ["O", 0.4071, 0.714, 0.4606], ["O", 0.7743, 0.4195, 0.8446], ["Nb", 0.783, 0.1276, 0.6826], ["Hf", 0.6441, 0.9038, 0.8485], ["Nb", 0.1142, 0.0031, 0.7092], ["O", 0.3396, 0.3766, 0.6629], ["N", 0.0168, 0.0719, 0.5936], ["Nb", 0.6154, 0.3502, 0.8411], ["O", 0.18, 0.7474, 0.4597], ["O", 0.4323, 0.5308, 0.9038], ["O", 0.5197, 0.73, 0.9533], ["Nb", 0.0089, 0.2281, 0.5717], ["Nb", 0.1937, 0.8593, 0.8694], ["N", 0.4009, 0.3895, 0.5623], ["O", 0.8815, 0.4643, 0.7567], ["O", 0.548, 0.4699, 0.7072], ["Nb", 0.2398, 0.25, 0.6477], ["O", 0.5297, 0.0182, 0.8713], ["O", 0.2442, 0.0553, 0.963], ["O", 0.0519, 0.2046, 0.9694], ["O", 0.9631, 0.7608, 0.9492], ["O", 0.5838, 0.186, 0.8171], ["N", 0.1215, 0.6112, 0.9763], ["Nb", 0.1043, 0.135, 0.487], ["O", 0.5744, 0.5976, 0.5286], ["O", 0.9335, 0.8079, 0.6017], ["Nb", 0.1264, 0.1184, 0.9275], ["Nb", 0.2378, 0.2362, 0.7566], ["Nb", 0.328, 0.8992, 0.7702], ["O", 0.9547, 0.0841, 0.9092], ["O", 0.0296, 0.0336, 0.448], ["O", 0.9298, 0.5075, 0.907], ["O", 0.2342, 0.8592, 0.7186], ["N", 0.6898, 0.7306, 0.4526], ["O", 0.535, 0.7551, 0.8429], ["Nb", 0.7949, 0.4283, 0.6262], ["Nb", 0.0714, 0.6501, 0.4911], ["Nb", 0.9124, 0.9203, 0.9212], ["N", 0.1858, 0.1585, 0.6948], ["O", 0.4552, 0.2659, 0.9548], ["O", 0.0749, 0.2726, 0.7757], ["Nb", 0.9019, 0.299, 0.7695], ["O", 0.1972, 0.0405, 0.5159], ["Hf", 0.3485, 0.3636, 0.9196], ["O", 0.1075, 0.9266, 0.9164], ["O", 0.3083, 0.2231, 0.8071], ["O", 0.4351, 0.1674, 0.5168], ["O", 0.2029, 0.229, 0.4501], ["O", 0.9571, 0.7258, 0.5225], ["N", 0.9089, 0.5425, 0.5996], ["O", 0.3729, 0.3689, 0.4195], ["O", 0.2953, 0.432, 0.9716], ["O", 0.6278, 0.3209, 0.5213], ["O", 0.3365, 0.7783, 0.8917], ["O", 0.3745, 0.8756, 0.9901], ["O", 0.8762, 0.1618, 0.8092], ["Nb", 0.0099, 0.6598, 0.5801], ["O", 0.4609, 0.7973, 0.7605], ["O", 0.0568, 0.6594, 0.6999], ["O", 0.1664, 0.2731, 0.538], ["O", 0.9518, 0.0397, 0.6834], ["O", 0.2484, 0.8292, 0.8131], ["O", 0.0237, 0.9335, 0.8415], ["O", 0.0114, 0.5364, 0.4532], ["Nb", 0.6022, 0.1536, 0.49], ["O", 0.4271, 0.2311, 0.7368], ["Nb", 0.4053, 0.1216, 0.8455], ["Nb", 0.3299, 0.2355, 0.5531], ["O", 0.7302, 0.5132, 0.9584], ["O", 0.9629, 0.1902, 0.518], ["O", 0.5322, 0.4869, 0.8251], ["O", 0.2206, 0.0482, 0.7593], ["O", 0.6431, 0.4589, 0.6034], ["O", 0.5502, 0.5023, 0.4448], ["Nb", 0.753, 0.4961, 0.902], ["O", 0.0946, 0.7149, 0.8775], ["O", 0.7623, 0.9266, 0.8043], ["O", 0.8904, 0.2265, 0.7216], ["O", 0.7782, 0.883, 0.8879], ["O", 0.867, 0.3003, 0.592], ["O", 0.1056, 0.8984, 0.6591], ["O", 0.7813, 0.0147, 0.6369], ["Nb", 0.3754, 0.4898, 0.7104], ["O", 0.7423, 0.2734, 0.6583], ["O", 0.6825, 0.0556, 0.5197], ["O", 0.2439, 0.3944, 0.734], ["O", 0.8747, 0.8712, 0.4218], ["O", 0.3498, 0.9045, 0.4226], ["O", 0.7121, 0.2192, 0.4494], ["O", 0.1412, 0.676, 0.6186], ["O", 0.6363, 0.3667, 0.8988], ["Nb", 0.0779, 0.5905, 0.9171], ["O", 0.6732, 0.6167, 0.7612], ["O", 0.326, 0.1635, 0.6064], ["O", 0.8324, 0.9579, 0.9684], ["O", 0.1936, 0.4869, 0.9018], ["O", 0.871, 0.3735, 0.4202], ["Nb", 0.5609, 0.439, 0.5526], ["O", 0.4374, 0.0164, 0.795], ["Nb", 0.5786, 0.1879, 0.7568], ["Nb", 0.9212, 0.9965, 0.8029], ["Nb", 0.4865, 0.6835, 0.9002], ["O", 0.4434, 0.2748, 0.87], ["O", 0.8836, 0.3671, 0.9906], ["Nb", 0.1718, 0.7259, 0.6731], ["O", 0.1311, 0.5806, 0.537], ["O", 0.5254, 0.0512, 0.4493], ["O", 0.1098, 0.308, 0.6182], ["O", 0.9969, 0.971, 0.7545], ["O", 0.7901, 0.5009, 0.6786], ["O", 0.2727, 0.0285, 0.8674], ["O", 0.6676, 0.6371, 0.891], ["Hf", 0.519, 0.6447, 0.79], ["Nb", 0.9464, 0.9601, 0.6278], ["N", 0.6646, 0.0853, 0.7211], ["Nb", 0.7155, 0.4793, 0.7304], ["Nb", 0.5605, 0.649, 0.4736], ["O", 0.3872, 0.5605, 0.7623], ["N", 0.6357, 0.1162, 0.9818], ["O", 0.3204, 0.6306, 0.6842], ["N", 0.688, 0.3282, 0.7631]]}, "structure_after_r2scan": {"lattice_angstrom": [[10.88, 0.0, 0.0], [0.0, 10.88, 0.0], [0.0, 0.0, 33.395]], "sites_fractional": [["Si", 0.9916, 0.9689, 0.4072], ["Si", 0.2646, 0.278, 0.4046], ["Si", 0.9708, 0.4799, 0.406], ["Si", 0.331, 0.7511, 0.4306], ["Si", 0.4749, 0.9852, 0.4082], ["Si", 0.7743, 0.2659, 0.4057], ["Si", 0.4849, 0.4624, 0.401], ["Si", 0.774, 0.7758, 0.4095], ["Si", 0.1208, 0.382, 0.3661], ["Si", 0.3686, 0.1247, 0.3674], ["Si", 0.13, 0.8635, 0.3661], ["Si", 0.3763, 0.6293, 0.3713], ["Si", 0.6302, 0.3627, 0.3624], ["Si", 0.8836, 0.1195, 0.3678], ["Si", 0.6249, 0.8788, 0.3696], ["Si", 0.8702, 0.6288, 0.3674], ["Si", 0.0017, 0.2487, 0.326], ["Si", 0.2462, 0.9972, 0.3263], ["Si", 0.9998, 0.748, 0.3258], ["Si", 0.2505, 0.5069, 0.3272], ["Si", 0.4962, 0.2432, 0.3248], ["Si", 0.7497, 0.0012, 0.3269], ["Si", 0.5024, 0.7508, 0.3279], ["Si", 0.7494, 0.5015, 0.3254], ["Si", 0.125, 0.125, 0.2851], ["Si", 0.375, 0.375, 0.2851], ["Si", 0.125, 0.625, 0.2851], ["Si", 0.375, 0.875, 0.2851], ["Si", 0.625, 0.125, 0.2851], ["Si", 0.875, 0.375, 0.2851], ["Si", 0.625, 0.625, 0.2851], ["Si", 0.875, 0.875, 0.2851], ["Si", 0.0, 0.0, 0.2443], ["Si", 0.25, 0.25, 0.2443], ["Si", 0.0, 0.5, 0.2443], ["Si", 0.25, 0.75, 0.2443], ["Si", 0.5, 0.0, 0.2443], ["Si", 0.75, 0.25, 0.2443], ["Si", 0.5, 0.5, 0.2443], ["Si", 0.75, 0.75, 0.2443], ["Si", 0.125, 0.375, 0.2036], ["Si", 0.375, 0.125, 0.2036], ["Si", 0.125, 0.875, 0.2036], ["Si", 0.375, 0.625, 0.2036], ["Si", 0.625, 0.375, 0.2036], ["Si", 0.875, 0.125, 0.2036], ["Si", 0.625, 0.875, 0.2036], ["Si", 0.875, 0.625, 0.2036], ["Si", 0.0, 0.25, 0.1629], ["Si", 0.25, 0.0, 0.1629], ["Si", 0.0, 0.75, 0.1629], ["Si", 0.25, 0.5, 0.1629], ["Si", 0.5, 0.25, 0.1629], ["Si", 0.75, 0.0, 0.1629], ["Si", 0.5, 0.75, 0.1629], ["Si", 0.75, 0.5, 0.1629], ["Si", 0.125, 0.125, 0.1222], ["Si", 0.375, 0.375, 0.1222], ["Si", 0.125, 0.625, 0.1222], ["Si", 0.375, 0.875, 0.1222], ["Si", 0.625, 0.125, 0.1222], ["Si", 0.875, 0.375, 0.1222], ["Si", 0.625, 0.625, 0.1222], ["Si", 0.875, 0.875, 0.1222], ["Si", 0.0016, 0.9977, 0.0808], ["Si", 0.2528, 0.2484, 0.0816], ["Si", 0.9984, 0.5037, 0.0826], ["Si", 0.2506, 0.7491, 0.0815], ["Si", 0.5039, 0.9964, 0.0816], ["Si", 0.7471, 0.252, 0.0812], ["Si", 0.5004, 0.499, 0.0795], ["Si", 0.7505, 0.7492, 0.08], ["Si", 0.1269, 0.3805, 0.0441], ["Si", 0.3858, 0.1283, 0.0417], ["Si", 0.1251, 0.8698, 0.0392], ["Si", 0.3739, 0.6271, 0.0392], ["Si", 0.6176, 0.3679, 0.0373], ["Si", 0.8753, 0.1249, 0.0421], ["Si", 0.627, 0.8722, 0.0383], ["Si", 0.8787, 0.627, 0.0388], ["Si", 0.9803, 0.2777, 0.0064], ["Si", 0.279, 0.981, 0.0063], ["Si", 0.0293, 0.7214, 0.9964], ["Si", 0.2311, 0.5148, 0.001], ["Si", 0.5255, 0.214, 0.9938], ["Si", 0.732, 0.0236, 0.0015], ["Si", 0.4751, 0.773, 0.9976], ["Si", 0.7721, 0.4742, 0.0029], ["O", 0.2238, 0.2338, 0.9012], ["O", 0.44, 0.7136, 0.4628], ["O", 0.7709, 0.4185, 0.8504], ["Nb", 0.8077, 0.107, 0.6779], ["Hf", 0.6731, 0.8449, 0.8483], ["Nb", 0.1374, 0.9825, 0.7041], ["O", 0.3836, 0.3549, 0.6514], ["N", 0.0461, 0.0419, 0.5871], ["Nb", 0.6174, 0.3403, 0.8461], ["O", 0.2064, 0.7301, 0.4581], ["O", 0.4206, 0.5318, 0.8956], ["O", 0.5087, 0.721, 0.9517], ["Nb", 0.0373, 0.204, 0.5698], ["Nb", 0.1931, 0.8662, 0.8628], ["N", 0.4288, 0.3305, 0.5472], ["O", 0.9031, 0.4464, 0.7542], ["O", 0.5754, 0.4608, 0.6988], ["Nb", 0.2749, 0.2284, 0.6426], ["O", 0.5636, 0.9775, 0.8602], ["O", 0.2253, 0.0563, 0.9673], ["O", 0.0556, 0.2372, 0.9658], ["O", 0.9821, 0.7723, 0.9513], ["O", 0.6093, 0.1849, 0.8144], ["N", 0.1255, 0.6092, 0.9757], ["Nb", 0.134, 0.1334, 0.4852], ["O", 0.6083, 0.5546, 0.5254], ["O", 0.9517, 0.7832, 0.5985], ["Nb", 0.126, 0.1292, 0.9291], ["Nb", 0.2705, 0.2108, 0.7494], ["Nb", 0.3505, 0.8819, 0.7659], ["O", 0.9536, 0.0894, 0.9138], ["O", 0.0583, 0.0254, 0.4477], ["O", 0.9206, 0.5306, 0.9068], ["O", 0.2576, 0.8398, 0.7134], ["N", 0.7173, 0.7112, 0.4519], ["O", 0.5281, 0.724, 0.8366], ["Nb", 0.8127, 0.4025, 0.6229], ["Nb", 0.0912, 0.6361, 0.4886], ["Nb", 0.9205, 0.9222, 0.9242], ["N", 0.2249, 0.1267, 0.6882], ["O", 0.4508, 0.2592, 0.9543], ["O", 0.1028, 0.2528, 0.767], ["Nb", 0.9339, 0.2791, 0.7602], ["O", 0.2698, 0.0544, 0.5051], ["Hf", 0.3562, 0.36, 0.9179], ["O", 0.118, 0.9438, 0.9087], ["O", 0.3432, 0.2053, 0.7999], ["O", 0.5041, 0.0943, 0.5287], ["O", 0.1967, 0.2458, 0.4478], ["O", 0.984, 0.7173, 0.5205], ["N", 0.9181, 0.5195, 0.5943], ["O", 0.376, 0.3712, 0.4175], ["O", 0.306, 0.4388, 0.968], ["O", 0.6719, 0.2766, 0.5222], ["O", 0.3354, 0.7817, 0.8894], ["O", 0.3732, 0.8792, 0.9873], ["O", 0.8873, 0.1407, 0.7966], ["Nb", 0.0274, 0.6354, 0.5775], ["O", 0.4698, 0.7675, 0.754], ["O", 0.0913, 0.63, 0.6989], ["O", 0.1906, 0.2396, 0.5379], ["O", 0.9827, 0.0319, 0.6755], ["O", 0.2666, 0.8153, 0.8081], ["O", 0.0459, 0.9341, 0.831], ["O", 0.0211, 0.5325, 0.4498], ["Nb", 0.6412, 0.1145, 0.4885], ["O", 0.4588, 0.2041, 0.7288], ["Nb", 0.4403, 0.1, 0.839], ["Nb", 0.3625, 0.1696, 0.5468], ["O", 0.7261, 0.5296, 0.9593], ["O", 0.9877, 0.1726, 0.5151], ["O", 0.5322, 0.4575, 0.8204], ["O", 0.2355, 0.0274, 0.7553], ["O", 0.6577, 0.4215, 0.6004], ["O", 0.5614, 0.4948, 0.4422], ["Nb", 0.746, 0.5163, 0.9033], ["O", 0.103, 0.7191, 0.8772], ["O", 0.7798, 0.8839, 0.8021], ["O", 0.9212, 0.2217, 0.7102], ["O", 0.817, 0.8736, 0.8843], ["O", 0.8968, 0.2739, 0.5931], ["O", 0.1207, 0.8703, 0.6555], ["O", 0.8052, 0.9886, 0.6335], ["Nb", 0.4043, 0.4655, 0.7004], ["O", 0.7499, 0.2439, 0.6533], ["O", 0.746, 0.0071, 0.5026], ["O", 0.2706, 0.3581, 0.7188], ["O", 0.8856, 0.8719, 0.4217], ["O", 0.3586, 0.8944, 0.4206], ["O", 0.7167, 0.2105, 0.4459], ["O", 0.1554, 0.6495, 0.6161], ["O", 0.6174, 0.3925, 0.9023], ["Nb", 0.0809, 0.5937, 0.9165], ["O", 0.6831, 0.5909, 0.7613], ["O", 0.3472, 0.1277, 0.6026], ["O", 0.8183, 0.9495, 0.967], ["O", 0.183, 0.4771, 0.9018], ["O", 0.8716, 0.3742, 0.4187], ["Nb", 0.5876, 0.3949, 0.548], ["O", 0.4673, 0.0036, 0.7844], ["Nb", 0.6033, 0.1618, 0.7535], ["Nb", 0.9283, 0.9734, 0.794], ["Nb", 0.4725, 0.687, 0.897], ["O", 0.4614, 0.2465, 0.87], ["O", 0.8772, 0.3739, 0.9895], ["Nb", 0.1975, 0.7023, 0.6702], ["O", 0.1428, 0.5544, 0.5335], ["O", 0.535, 0.0382, 0.4488], ["O", 0.1395, 0.2831, 0.6158], ["O", 0.007, 0.9469, 0.7462], ["O", 0.8165, 0.4719, 0.6749], ["O", 0.3036, 0.0145, 0.8574], ["O", 0.6728, 0.6667, 0.8886], ["Hf", 0.5214, 0.6159, 0.785], ["Nb", 0.9696, 0.9366, 0.6231], ["N", 0.7009, 0.0597, 0.7197], ["Nb", 0.738, 0.4612, 0.7275], ["Nb", 0.5889, 0.6326, 0.4741], ["O", 0.4003, 0.5246, 0.7537], ["N", 0.6339, 0.1171, 0.9807], ["O", 0.3492, 0.6097, 0.6755], ["N", 0.7082, 0.3065, 0.7508]]}, "definitions": "The barrier for holes is the channel's valence edge less the insulator's, and that for electrons is the insulator's conduction edge less the channel's. By our own rule, the glass's valence edge passes over one filled level for every 20 anions, which in oxides usually puts it 0.2 to 0.7 eV under the highest, and with nitrogen can put it further. Its conduction edge passes over up to as many empty levels that are spread over fewer than ten atoms.", "notes_on_the_results": {"why_null": "Most of this design's stacks have no gap, so charge can cross their interfaces and pin the line-up. The mean barriers are left null, as are those of each stack with no gap."}, "run_times": ["r²SCAN and HSE06 on the channel's crystal in our DFT code (8 atoms): 26 s on 16 vCPUs (Intel Xeon).", "melt, quench and vibrations of the glass with PET-MAD, 6 runs (100 atoms): 1,738 to 2,160 s each on 4 vCPUs (AMD EPYC).", "r²SCAN relaxation of the glass in our DFT code, 6 runs (100 atoms): 207 to 495 s each on 16 vCPUs (AMD EPYC, Intel Xeon).", "levels of the glass in our DFT code, once with HSE06 and twice with dielectric-dependent PBE0, 6 runs (100 atoms): 319 to 639 s each on 16 vCPUs (AMD EPYC, Intel Xeon).", "melt and quench of the insulator on the channel with PET-MAD, 10 runs (210 atoms): 904 to 1,670 s each on 16 vCPUs (AMD EPYC).", "r²SCAN relaxation of the stack in our DFT code, 10 runs (210 atoms): 156 to 419 s each on 16 vCPUs (AMD EPYC, Intel Xeon)."]}